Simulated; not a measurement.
{"formula": "MgMn4Pd5", "space_group": "Pmmm", "property": "Bader charges", "method": {"name": "r²SCAN, with Bader's analysis of the density", "program": "our DFT code", "known_error": "In our tests on over 100 crystals, our DFT code's and VASP's mean charges of an element differed by 0.01 e in the median, and by about 0.3 e at most, in perchlorates, where our DFT code's match a calculation with all the electrons."}, "notes": ["Sites are numbered by element in the order of the structure's list, and are given only where an element's atoms differ by 0.05 e or more.", "A Bader charge is not an oxidation state: in a salt it's usually smaller, and in an alloy it also counts how the atoms share the space.", "Our own script averages the atoms' charges, and gives any maximum of the density on a bond between two like atoms of a non-metal or metalloid to those atoms.", "Electrons between the atoms, as in an electride, count as an atom's unless the density has a maximum there.", "The remaining notes are on the crystal's structure and ground state.", "r²SCAN can give a metal moments that are too large, or that the real one lacks, and can choose the wrong order.", "r²SCAN's large moments on Mn made several metals' volumes over 5% too large in our tests."], "structure": {"cell": {"a": 2.888, "b": 3.572, "c": 14.473}, "sites": [["Mg", "1a", 0, 0, 0], ["Mn", "2q", 0, 0, 0.2038], ["Mn", "2q", 0, 0, 0.4011], ["Pd", "1h", 0.5, 0.5, 0.5], ["Pd", "2t", 0.5, 0.5, 0.1047], ["Pd", "2t", 0.5, 0.5, 0.3026]], "relaxed_in": "r²SCAN", "starting_structure": "a calculated one from the Alexandria database"}, "values": {"mean_charges_e": {"Mg": 1.58, "Mn": 0.77, "Pd": -0.93}, "charges_of_unlike_sites_e": {"Pd1": -0.78, "Pd2": -1.16, "Pd3": -0.78}, "mean_basin_volumes_Å3": {"Mg": 5.5, "Mn": 11.6, "Pd": 19.5}}, "ground_state": {"method": "r²SCAN", "program": "our DFT code", "energy_above_hull_meV_per_atom": 11, "magnetic_order": "antiferromagnetic"}, "notes_on_the_results": {"notes": ["The remaining notes are on the crystal's structure and ground state.", "The crystal's relaxation began in space group P4/mmm with 10 atoms in the primitive cell, and didn't keep that symmetry."]}, "run_times": {"this_property": ["Our DFT code, r²SCAN single point with Bader charges (20 atoms, 308 k-points, spin-polarised): 2.0 min on 16 vCPUs (Intel Xeon)."]}}